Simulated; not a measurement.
{"formula": "Na6RuF12", "space_group": "P-1", "property": "effective masses", "method": {"name": "r²SCAN without spin–orbit coupling or phonons, as the bare bands' conductivity masses, averaged over each edge's carriers at 300 K", "program": "The DFT code and BoltzTraP2 26.3.1"}, "notes": ["A carrier's mass is the harmonic mean over directions.", "The distance to the next band is the least at one k-point, among the states within 0.1 eV of the edge.", "A density-of-states mass is that of one band with both spins which would hold as many carriers.", "The moments are held in their order, which a real crystal may have lost at 300 K. Another order, even of nearly the same energy, can halve or double a heavy mass.", "Values are capped at 50 mₑ. A heavier mass is only rough, and the interpolation's noise can make it far too light.", "Coordinates of k are in the reciprocal axes of the conventional cell.", "The remaining notes are on the crystal's structure and ground state.", "r²SCAN can choose the wrong magnetic order, or give one to a crystal that really has none."], "caution": "Some of these results are doubtful; see the notes after them.", "structure": {"cell": {"a": 6.225, "b": 6.259, "c": 6.953, "alpha": 73.63, "beta": 83.84, "gamma": 89.57}, "sites": [["Na", "2i", 0.1069, 0.3585, 0.3822], ["Na", "2i", 0.3521, 0.639, 0.8436], ["Na", "2i", 0.4642, 0.7457, 0.353], ["Ru", "1a", 0, 0, 0], ["F", "2i", 0.0188, 0.2726, 0.0591], ["F", "2i", 0.059, 0.8658, 0.2645], ["F", "2i", 0.2357, 0.5212, 0.6007], ["F", "2i", 0.2949, 0.0161, 0.9091], ["F", "2i", 0.3566, 0.5511, 0.1655], ["F", "2i", 0.4122, 0.1078, 0.4051]], "relaxed_in": "r²SCAN", "starting_structure": "a calculated one from the Alexandria database"}, "values": {"electron_mass_mₑ": "over 50", "electron_masses_by_direction_mₑ": {"at 16° from [1−11]": 37, "at 11° from [110]": "over 50", "at 15° from [1−1−1]": "over 50"}, "electron_density_of_states_mass_mₑ": 16, "effective_density_of_conduction_states_at_300_K_per_cm3": 1.6e+21, "conduction_bottom_at": "zone-boundary point k = (0, 0, 0.5)", "distance_to_the_next_conduction_band_of_its_spin_eV": 0.17, "distance_to_the_conduction_bottom_of_the_other_spin_eV": 2.31, "hole_mass_mₑ": "over 50", "hole_masses_by_direction_mₑ": {"at 4° from [10−1]": 39, "at 3° from [1−11]": "over 50", "at 16° from [110]": "over 50"}, "hole_density_of_states_mass_mₑ": 21, "effective_density_of_valence_states_at_300_K_per_cm3": 2.5e+21, "valence_top_at": "zone-boundary point k = (0.5, 0.5, 0.5)", "distance_to_the_next_valence_band_of_its_spin_eV": 0.09, "distance_to_the_valence_top_of_the_other_spin_eV": 0.04}, "ground_state": {"method": "r²SCAN", "program": "dft", "energy_above_hull_meV_per_atom": 56, "magnetic_order": "ferromagnetic", "kind_of_order_is_decided_in_this_method": false}, "notes_on_the_results": {"notes": ["Electrons, whose edge lies at the zone-boundary point k = (0, 0, 0.5): 37.1 mₑ at 16° from [1−11], 110 at 11° from [110] and 470 at 15° from [1−1−1], with a harmonic mean of 79. Their density-of-states mass, that of one band with both spins which would hold as many carriers as all their valleys do, is 16.0 mₑ. At the edge's own wavevector, the next band of its spin lies 0.26 eV higher. Among the states within 0.1 eV of the edge, that vertical distance falls to about 0.17 eV. The other spin's edge lies about 2.31 eV higher.", "Holes, whose edge lies at the zone-boundary point k = (0.5, 0.5, 0.5): 39.0 mₑ at 4° from [10−1], 200 at 3° from [1−11] and 780 at 16° from [110], with a harmonic mean of 94. Their density-of-states mass, that of one band with both spins which would hold as many carriers as all their valleys do, is 21.5 mₑ. At the edge's own wavevector, the next band of its spin lies 0.18 eV lower. Among the states within 0.1 eV of the edge, that vertical distance falls to about 0.09 eV. The other spin's edge lies about 0.04 eV lower.", "HSE06 puts the conduction bottom at zone-boundary point k = (0.5, −0.5, 0), so the electrons' masses may differ from these.", "The gap of these bands, 1.01 eV, is well under HSE06's, 2.39, so their edges may be other states than the real ones, or have other shapes.", "The remaining notes are on the crystal's structure and ground state.", "The crystal's relaxation began in space group R-3 with 19 atoms in the primitive cell, and didn't keep that symmetry.", "The magnetic order is undecided, since the lowest states are too close to rank with confidence.", "Without a U, the gap in r²SCAN of a compound with moments on an open d shell can be several times too narrow.", "The ground state leaves out spin–orbit coupling, which is strong on Ru, and can change or remove the moments, and with them the order and any gap."], "on_the_method": {"known_error": "We have no test on magnets or on bands as narrow as its electrons' and holes', whose masses depend strongly on the functional, and whose real carriers often hop as small polarons."}}, "run_times": {"this_property": ["r²SCAN single point with band energies, 5 runs (19 atoms, 150 k-points, spin-polarised): from 22 s (bands at 1 k-point) to 2.1 min (bands at 320 k-points) on 16 vCPUs (Intel Xeon), summing to 4.4 min.", "BoltzTraP2, band interpolation and Boltzmann transport (19 atoms, 18 bands, 122 irreducible k-points): 7 s on 4 vCPUs (Intel Xeon).", "Together these used 70 vCPU-minutes."]}}